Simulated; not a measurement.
{"formula": "Sr2GeN2", "space_group": "Cmce", "property": "Seebeck coefficient against doping and temperature", "of": {"carriers": "holes"}, "method": {"name": "Boltzmann equation at a constant relaxation time, on r²SCAN's bands with spin–orbit coupling", "program": "The DFT code and BoltzTraP2 26.3.1", "known_error": "In our tests on six undoped semimetals at 300 K, it had the wrong sign in four, and missed the measured coefficients by 9 to 177 μV/K. In later tests with the DFT code on ScAs and WSi₂, whose bands overlap by over 1 eV, it had the right signs, and missed their small coefficients by up to 7 μV/K. In our tests on 18 doped crystals with gaps under 1 eV in r²SCAN, it missed 76 measured coefficients by 24 μV/K in the median, and nine in ten by under 100. Our checks add no k-points between the lines that a note describes, so a value can occasionally be off by several times what they show, above all where many bands cross near an edge, as in a supercell."}, "notes": ["Each mass is that of one parabolic band with as many holes and the same conductivity or Seebeck coefficient. Those are of the holes alone, and count the undoped crystal's own among them.", "While one sign of carrier conducts, the coefficient depends on how the relaxation time changes with energy, and not on its length. The second set of values has scattering in proportion to the density of states, which in doped crystals missed measurements by more, nearly always falling short, and sometimes had the wrong sign. Among undoped semimetals it had the measured sign in CoSi, NbP, NbAs, TaAs and ScAs, but on r²SCAN's bands not in Fe₂VAl.", "Doping only moves the Fermi level in the static crystal's bands, which is crude at 10²¹ per cm³. Phonon drag and polarons are left out, and whether the crystal can be so doped or so heated isn't calculated.", "The remaining notes are on the crystal's structure and ground state.", "A real form can lie above another if it is made at high pressure or temperature. DFT can also misrank two forms, as r²SCAN puts rutile above anatase, and hcp Co above bcc."], "caution": "Some of these results are doubtful; see the notes after them.", "structure": {"cell": {"a": 5.425, "b": 11.365, "c": 12.2}, "sites": [["Sr", "8f", 0, 0.0481, 0.1422], ["Sr", "8f", 0, 0.144, 0.5588], ["Ge", "8f", 0, 0.2398, 0.3203], ["N", "8f", 0, 0.0794, 0.3586], ["N", "8f", 0, 0.1604, 0.9401]], "relaxed_in": "r²SCAN", "starting_structure": "a calculated one from the Materials Project"}, "values": {"net_doping_per_cm3": [1e+18, 1e+19, 1e+20, 1e+21], "seebeck_coefficient_microvolt_per_K": {"300 K": [-9, 1, 52, 23], "600 K": [-19, -15, 23, 42], "900 K": [-20, -17, 7, 54]}, "seebeck_coefficient_with_scattering_by_density_of_states_microvolt_per_K": {"300 K": [4, 7, 25, 5], "600 K": [-5, -3, 16, 6], "900 K": [-13, -12, 0, 11]}, "seebeck_coefficient_by_axis_microvolt_per_K": {"a": {"300 K": [-17, -6, 56, 26], "600 K": [-25, -21, 22, 47], "900 K": [-26, -23, 4, 60]}, "b": {"300 K": [16, 23, 66, -7], "600 K": [44, 46, 62, 4], "900 K": [52, 53, 59, 16]}, "c": {"300 K": [null, null, null, 17], "600 K": [-11, -8, 18, 29], "900 K": [-10, -8, 8, 34]}}, "conductivity_over_relaxation_time_1e18_per_ohm_m_s": {"300 K": [9.1, 9.1, 12, 42], "600 K": [15, 15, 15, 41], "900 K": [20, 20, 20, 39]}, "conductivity_over_relaxation_time_by_axis_1e18_per_ohm_m_s": {"a": {"300 K": [20, 19, 25, 100], "600 K": [34, 34, 34, 97], "900 K": [47, 47, 47, 93]}, "b": {"300 K": [1.4, 1.4, 1.9, 4.9], "600 K": [2.0, 2.1, 2.4, 4.8], "900 K": [2.4, 2.4, 2.7, 4.6]}, "c": {"300 K": [null, null, 8.2, 21], "600 K": [9.1, 9.1, 9.3, 19], "900 K": [11, 11, 11, 18]}}, "undoped_seebeck_coefficient_microvolt_per_K": {"300 K": -10, "600 K": -20, "900 K": -20}, "undoped_seebeck_coefficient_with_scattering_by_density_of_states_microvolt_per_K": {"300 K": 3, "600 K": -5, "900 K": -13}, "undoped_seebeck_coefficient_by_axis_microvolt_per_K": {"a": {"300 K": -18, "600 K": -26, "900 K": -26}, "b": {"300 K": 15, "600 K": 44, "900 K": 52}, "c": {"300 K": null, "600 K": -12, "900 K": -10}}, "undoped_conductivity_over_relaxation_time_1e18_per_ohm_m_s": {"300 K": 9.1, "600 K": 15, "900 K": 20}, "undoped_conductivity_over_relaxation_time_by_axis_1e18_per_ohm_m_s": {"a": {"300 K": 20, "600 K": 34, "900 K": 47}, "b": {"300 K": 1.4, "600 K": 2.0, "900 K": 2.4}, "c": {"300 K": null, "600 K": 9.1, "900 K": 11}}, "undoped_carriers_of_each_sign_per_cm3": {"300 K": 3.7e+19, "600 K": 9.1e+19, "900 K": 1.6e+20}, "fermi_level_below_the_valence_band_top_eV": {"300 K": [0.02, 0.02, 0.06, 0.31], "600 K": [0.02, 0.03, 0.06, 0.31], "900 K": [0.02, 0.03, 0.06, 0.29]}, "conductivity_mass_in_electron_masses": {"300 K": [0.23, 0.24, 0.29, 0.67], "600 K": [0.36, 0.37, 0.4, 0.7], "900 K": [0.47, 0.47, 0.49, 0.74]}, "seebeck_mass_in_electron_masses": {"300 K": [0.81, 0.81, 0.75, 0.76], "600 K": [0.77, 0.76, 0.75, 0.72], "900 K": [0.76, 0.76, 0.76, 0.69]}, "highest_power_factor_over_relaxation_time_1e10_W_per_m_K2_s": {"300 K": 3.8, "600 K": 9.4, "900 K": 12}, "doping_at_that_power_factor_per_cm3": {"300 K": 2e+20, "600 K": 6e+20, "900 K": 8e+20}, "seebeck_coefficient_at_that_power_factor_microvolt_per_K": {"300 K": 52, "600 K": 58, "900 K": 61}, "overlap_of_these_bands_eV": 0.07}, "ground_state": {"method": "r²SCAN", "program": "dft", "energy_above_hull_meV_per_atom": 7, "magnetic_order": "none"}, "notes_on_the_results": {"notes": ["The undoped crystal's own electrons and holes change the coefficient by 10 μV/K or more up to 10²⁰ per cm³ at 300 K, up to 10²⁰ at 600 K and up to 10²⁰ at 900 K, and the second set's often at heavier doping and lower temperature too. Those values, of which some even have their sign reversed, hang on the overlap, and on giving electrons and holes the same relaxation time. r²SCAN can close a real gap. HSE06 gives these bands a gap of 0.01 eV.", "The bands have an overlap of 0.07 eV, against an overlap of 0.07 eV without spin–orbit coupling. A narrow gap or an overlap can change much with the method, and these results with it.", "The sums count the calculated bands' states within 1.2 eV of the band edges, with BoltzTraP2's limit on the Fermi function's argument (fd._FD_XMAX) set to 60. For the second set, our script finds the mean squared velocity at each energy in bins of 0.005 meV, on up to eight randomly shifted k-meshes.", "BoltzTraP2 interpolated the bands from 979 k-points that symmetry leaves distinct, and misses further points near the edges by about 2 meV. The crystal's lattice planes lie up to 12.2 Å apart, so each k-point near a band edge was put on a line of 12 across the zone, at right angles to those planes. As a check, the sums were repeated with lines of half as many, and with a Fourier series that is smoother from one line to the next, and on a coarser mesh of the interpolated bands, each time with other random shifts. That changes the given tables of Seebeck coefficients and conductivities by 5% or less, with a coefficient's size taken as at least 86 μV/K and at most 500. Any that it changes by over 5%, or doesn't give, is null, as is an axis's coefficient wherever its conductivity is. So is any mass or power factor that rests on one, or itself changes by over 10%, or whose best doping isn't settled.", "If the real crystal has a gap, even HSE06 may leave it too narrow or closed, since the structure was relaxed without one, which can move the bonds that set it.", "The undoped values hang on the overlap, and the coefficient above all on the assumption that electrons and holes have the same relaxation time. At 300 K the two sets disagree even in its sign, so the bands alone don't settle it.", "The values without an axis are for grains of all orientations side by side. It can conduct under 5% as well along b as it does at best, so the coefficient there is of little use, and a few carriers of the other sign can set it.", "The highest power factor is sought among the dopings of 10¹⁷ to 10²¹ per cm³ that give the coefficient the carriers' own sign, and leave the Fermi level within 0.5 eV of the overlap. At 300, 600 and 900 K its coefficient is under 100 μV/K in size, so the carriers' own conduction of heat would leave a poor thermoelectric.", "The remaining notes are on the crystal's structure and ground state.", "The crystal lies 7 meV per atom above another structure of this formula, a measured one (COD 1005028) in space group P4_2/mbc.", "The ground state's bands, in r²SCAN, touch or overlap only slightly, and that functional can close a real gap."]}, "run_times": {"this_property": ["r²SCAN+SOC single point with band energies, 5 runs (20 atoms, 180 k-points): from 54 s (bands at 32 k-points) to 3.0 min (bands at 215 k-points) on 16 vCPUs (AMD EPYC), summing to 9.3 min.", "r²SCAN+SOC single point with band energies, 2 runs (20 atoms, 180 k-points, bands at 219 k-points): 4.6 to 7.8 min each on 16 vCPUs (Intel Xeon).", "BoltzTraP2, band interpolation and Boltzmann transport, 4 runs (20 atoms, 5 bands): from 26 s to 59 s (both of those: 979 irreducible k-points) on 4 vCPUs (AMD EPYC), summing to 3.0 min.", "Together these used 6.0 vCPU-hours."]}}